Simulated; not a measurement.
{"formula": "LaMgPt2Al", "space_group": "I-4m2", "property": "orbital make-up of the electronic states", "method": {"name": "r²SCAN, with Löwdin's projections of the states", "program": "our DFT code", "known_error": "In our tests on 61 crystals, our DFT code and VASP agreed within 0.05 eV on a centre and 1 point on a share nine times in ten, but another choice of orbitals often changes a share by 10 to 60% of itself, and typically moves a centre by 0.1 eV, or by 0.3 for an early metal's d and 0.7 for a metal's p."}, "notes": ["Our DFT code projects the states on free atoms' orbitals, made orthogonal by Löwdin's method, and our own script averages over energy, so counts and shares are approximate.", "A shell's centre is the mean energy of the middle 80% of its filled states, over all its element's atoms, and its marks are the means around their 10% and 90% points. Its count includes its share of the bonds, so a formally empty shell has one too.", "Energies are from the Fermi level, and states are counted down to −12 eV, or −17 for La 5d and Al 3p. A shell may have gaps between its marks, so its centre is a mean and needn't be a level. Weight in a distant band can pull a mark far out, and the centre too.", "Densities of states are of both spins, and are converged to about 5%, except beside narrow peaks and in dips. Those at the Fermi level are averaged over about 0.1 eV, so beside a steep edge they take in its tail.", "The rest of the states lies in shells that aren't named, such as most elements' outer s, or in no orbital, as between the atoms. Most metals' empty p shells aren't projected on, so their neighbours' counts and shares take in part of that weight.", "The d shell of La is wide enough to take in part of the neighbours' states, so its weight in the filled states and at the Fermi level can be too high.", "The f shell of La is empty in the free atom, so its count is mixed in from other states, and its weight in the filled states and at the Fermi level depends much on the projection.", "These states are calculated without spin–orbit coupling, which would split Pt 5d."], "structure": {"cell": {"a": 4.143, "c": 11.843}, "sites": [["La", "2a", 0, 0, 0], ["Mg", "2c", 0, 0.5, 0.25], ["Pt", "4e", 0, 0, 0.383], ["Al", "2d", 0, 0.5, 0.75]], "relaxed_in": "r²SCAN", "starting_structure": "a calculated one from the Open Quantum Materials Database"}, "values": {"filled_shells": {"La 5d": {"electrons_per_atom": 2.1, "centre_eV": -2.89, "lower_mark_eV": -5.7, "upper_mark_eV": -0.4}, "La 4f": {"electrons_per_atom": 0.2, "centre_eV": -2.35, "lower_mark_eV": -4.5, "upper_mark_eV": -0.2}, "Pt 5d": {"electrons_per_atom": 9.1, "centre_eV": -3.67, "lower_mark_eV": -4.8, "upper_mark_eV": -2.4}, "Al 3p": {"electrons_per_atom": 2.4, "centre_eV": -3.43, "lower_mark_eV": -6.0, "upper_mark_eV": -0.5}}, "states_at_the_fermi_level_per_eV_per_atom": 0.53, "mean_states_per_eV_per_atom_in_ranges_from_the_fermi_level": {"−1.5 to 0 eV": 0.4, "−0.3 to 0 eV": 0.45, "0 to 0.3 eV": 0.6, "0 to 1.5 eV": 0.61}, "shares_at_the_fermi_level_percent": {"La 5d": 29, "Al 3p": 22, "Pt 5d": 15, "La 4f": 4, "the rest": 29}, "states_at_the_fermi_level_per_eV_per_atom_of_its_element": {"La 5d": 0.77, "La 4f": 0.11, "Pt 5d": 0.2, "Al 3p": 0.58}}, "ground_state": {"method": "r²SCAN", "program": "our DFT code", "energy_above_hull_meV_per_atom": 15, "magnetic_order": "none"}, "notes_on_the_results": {"notes": ["Within 1.5 eV of the Fermi level the density of states, per eV and atom and averaged over about 0.1 eV, is highest (0.77) at +0.70 eV. It stays above half of that from −0.97 to +1.48 eV. Within 1.5 eV of the Fermi level it is lowest (0.34) at −1.40 eV."]}, "run_times": {"this_property": ["Our DFT code, r²SCAN single point with density of states (5 atoms, 9×9×9 k-mesh, 17×17×17 k-mesh for the density of states): 52 s on 4 vCPUs (AMD EPYC)."]}}